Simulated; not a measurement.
{"formula": "MgRh2P", "space_group": "Pnma", "property": "Bader charges", "method": {"name": "r²SCAN, with Bader's analysis of the density", "program": "our DFT code", "known_error": "In our tests on over 100 crystals, our DFT code's and VASP's mean charges of an element differed by 0.01 e in the median, and by about 0.3 e at most, in perchlorates, where our DFT code's match a calculation with all the electrons."}, "notes": ["A Bader charge is not an oxidation state: in a salt it's usually smaller, and in an alloy it also counts how the atoms share the space.", "Our own script averages the atoms' charges, and gives any maximum of the density on a bond between two like atoms of a non-metal or metalloid to those atoms.", "Electrons between the atoms, as in an electride, count as an atom's unless the density has a maximum there."], "values": {"mean_charges_e": {"Mg": 1.63, "Rh": -0.59, "P": -0.44}, "mean_basin_volumes_Å3": {"Mg": 5.3, "Rh": 18.6, "P": 14.6}}, "structure": {"cell": {"a": 6.1, "b": 6.877, "c": 5.446}, "sites": [["Mg", "4c", 0.0189, 0.25, 0.0737], ["Rh", "8d", 0.1695, 0.5418, 0.3374], ["P", "4c", 0.1163, 0.25, 0.566]], "relaxed_in": "r²SCAN", "starting_structure": "a calculated one from the Open Quantum Materials Database"}, "ground_state": {"method": "r²SCAN", "program": "our DFT code", "energy_above_hull_meV_per_atom": 0, "magnetic_order": "none"}, "run_times": {"this_property": ["Our DFT code, r²SCAN single point with Bader charges (16 atoms, 420 k-points): 24 s on 16 vCPUs (AMD EPYC)."]}}